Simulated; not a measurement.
{"formula": "Cs8OCl3F3", "space_group": "R-3m", "property": "effective masses", "method": {"name": "r²SCAN+rVV10 without spin–orbit coupling or phonons, as the bare bands' conductivity masses, averaged over each edge's carriers at 300 K", "program": "The DFT code and BoltzTraP2 26.3.1", "known_error": "We have no test on bands as narrow as its holes', whose masses depend strongly on the functional, and whose real carriers often hop as small polarons, while in our tests the electrons' masses of 12 semiconductors were 8% off HSE06's."}, "notes": ["A carrier's mass is the harmonic mean over directions.", "The distance to the next band is the least at one k-point, among the states within 0.1 eV of the edge.", "Values are capped at 50 mₑ. A heavier mass is only rough, and the interpolation's noise can make it far too light.", "Coordinates of k are in the reciprocal axes of the conventional cell.", "The remaining notes are on the crystal's structure and ground state.", "The gap in r²SCAN+rVV10 is typically 20 to 30% too narrow, by our tests."], "values": {"electron_mass_mₑ": 0.54, "electron_masses_by_direction_mₑ": {"in the ab plane": 0.53, "along c": 0.57}, "electron_density_of_states_mass_mₑ": 0.53, "effective_density_of_conduction_states_at_300_K_per_cm3": 9.6e+18, "conduction_bottom_at": "Γ", "distance_to_the_next_conduction_band_eV": 1.01, "hole_mass_mₑ": 25, "hole_masses_by_direction_mₑ": {"in the ab plane": 17, "along c": "over 50"}, "hole_density_of_states_mass_mₑ": 25, "effective_density_of_valence_states_at_300_K_per_cm3": 3.1e+21, "valence_top_at": "zone-boundary point k = (0.5, 0, 0.5)", "distance_to_the_next_valence_band_eV": 0.0}, "structure": {"cell": {"a": 8.695, "c": 23.667}, "sites": [["Cs", "6c", 0, 0, 0.2641], ["Cs", "18h", 0.1592, 0.8408, 0.0663], ["O", "3a", 0, 0, 0], ["Cl", "9d", 0.5, 0, 0.5], ["F", "9e", 0.5, 0, 0]], "relaxed_in": "r²SCAN+rVV10", "starting_structure": "a calculated one from the Alexandria database"}, "ground_state": {"method": "r²SCAN+rVV10", "program": "dft", "energy_above_hull_meV_per_atom": 38, "magnetic_order": "none"}, "notes_on_the_results": {"notes": ["Holes, whose edge lies at the zone-boundary point k = (0.5, 0, 0.5): 17.4 mₑ in the ab plane and 160 along c, with a harmonic mean of 24.8. Their density-of-states mass, with all bands and valleys, is 25.0 mₑ. At the edge's own wavevector, the next band lies 0.01 eV lower. Among the states within 0.1 eV of the edge, that vertical distance falls to zero."]}, "run_times": {"this_property": ["r²SCAN+rVV10 single point with band energies, 5 runs (15 atoms, 25 k-points): from 9 s (bands at 17 k-points) to 44 s (bands at 320 k-points) on 16 vCPUs (Intel Xeon), summing to 2.4 min.", "BoltzTraP2, band interpolation and Boltzmann transport (15 atoms, 4 bands, 162 irreducible k-points): 2 s on 4 vCPUs (Intel Xeon).", "Together these used 38 vCPU-minutes."]}}